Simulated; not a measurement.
{"title": "F• breaking the last Ge–Si back bond of (*Si)GeF₃, from the Ge side, on Si(100)-(2×1), with one F on each dimer atom (after 2 F₂)", "sort": "a radical's attack on the last back bond", "process": "chemical etching, by neutral molecules or atoms in a vacuum, with no ions, light or solvent", "equation": "(*Si)GeF₃ + F(g) → *Si• + GeF₄(g)", "notation": "A star marks an atom that is bound to the rest of the solid, a dot a dangling bond, and (g) one molecule or atom in the gas.", "surface": "Si(100)-(2×1), with one F on each dimer atom. Ge took the place of the reacting Si atom. The surface had already been through (*Si)₂(*SiF)GeF + F₂(g) → (*Si)₂GeF₂ + *SiF₂. Then came (*Si)₂GeF₂ + F₂(g) → (*Si)GeF₃ + *SiF. Each earlier step gave the lowest such product that a search found, whatever its barrier. A freer search of one of those steps ended with another bond broken, and the search for this step didn't start from that form, whatever its energy.", "molecules": ["F, fluorine atom"], "series": [{"series": "A radical breaks one of a surface atom's bonds (the etchant: F; the surface: Si(100)-(2×1), with one F on each dimer atom; the site: 1; the bond: to *Si (a back bond); the atom's end groups: F₃; the atom's bonds to the solid: 1; the atom that the radical attacks: the reacting one; the earlier steps: 2 × F₂)", "what_changes": "the reacting element", "here": "Ge"}, {"series": "A radical breaks one of a surface atom's bonds (the etchant: F; the surface: Si(100)-(2×1), with one F on each dimer atom; the site: 1; the atom's end groups at first: F; the atom that the radical attacks: the reacting one; the reacting element: Ge; the kind of bond: one to the solid; the earlier steps' gas: F₂)", "what_changes": "the number of earlier steps on that atom, and where an atom has unlike bonds the one that breaks", "here": "2, (*Si)GeF₃, bond to *Si (a back bond)"}, {"series": "A radical breaks one of a surface atom's bonds (the etchant: X; the surface: Si(100)-(2×1), with one X on each dimer atom; the site: 1; the bond: to *Si (a back bond); the atom's end groups: X₃; the atom's bonds to the solid: 1; the atom that the radical attacks: the reacting one; the earlier steps: 2 × X₂; the reacting element: Ge)", "what_changes": "the halogen X", "here": "F"}], "method": {"slab": "The slab was cut from the bulk crystal, with 7 atomic layers and an H-capped back. The lowest 2 layers and their H are held. For this record DFT relaxed all but the 32 held atoms of the slab's 84 (GeSi₅₅H₁₆F₁₂), in a periodic cell of 10.87 by 10.87 Å at 90° (1.18 nm²) that is 27.5 Å high.", "dft": "Plane-wave PAW DFT, with a cutoff of 570 eV (around which the plane waves fade out), a 2×2 mesh of k-points shifted from Γ by 0.5 and 0.5 of a step, Gaussian smearing of 0.01 eV and a dipole correction. Each gas is one molecule in a box, at the same cutoff. Structures were converged on r²SCAN+rVV10's own forces, to 0.03 eV/Å unless a doubt says otherwise, by our optimiser, in which a learned potential only chooses the next point. Each energy is then a single point with a search for lower electronic states, magnetic ones included. The values in HSE06-D3(BJ), rev-vdW-DF2 and RPBE are such single points on r²SCAN+rVV10's structures, and not those methods' own minima or saddles. RPBE has no dispersion term, so can put a state that dispersion binds, as it does a large adsorbed molecule, far too high.", "search": "Paths were searched with the potential PET-MAD (PET-MAD-S 1.6, learned from r²SCAN without spin), with D3(BJ) added. From 1 choice of reacting atoms it relaxed 96 poses with the bonds half made, tried to climb from 2 of them to saddles, and drove the bonds from 10 other starts, and found 10 paths, repeats included. The lowest paths, if any, were then tried in DFT. A lower path, or another reaction altogether, may exist. Any barrier between the gas and the path's start wasn't searched for in DFT. Beside those counts, a second search from 22 new starts, with another learned potential, offered DFT no further path. Paths that begin after some other reaction were refused. The lowest product was also sought by a second search, from new starts. The searches for paths gave DFT none of this step. In a further try DFT led the etchant to the bond along 5 open lines, which PET-MAD had helped to choose. On a line, one of the etchant's atoms was held near points 0.2 Å apart while the rest relaxed roughly, and was then let go. Saddles were sought freely from the humps of any line that ended as asked. Of 5 starts, 2 gave the step's new bonds with no other change, and 3 took the etchant to another atom or bond. The path that is given came from that try.", "clusters": "A value “on a cluster” is the slab's in HSE06-D3(BJ), plus the named method's less HSE06-D3(BJ)'s on H9F4GeSi4, which is cut from each structure around the reacting atoms, with H on its 9 cut bonds. A gas is its own cluster. Those runs are the DFT code's, all-electron and scalar-relativistic, with the functionals in x2c-TZVPPall with added diffuse functions, and with no counterpoise correction. CCSD(T) is on restricted Hartree–Fock orbitals, with a frozen core and frozen natural orbitals, in x2c-TZVPPall, and MP2 adds the step to x2c-QZVPPall with diffuse functions, without extrapolating. Whatever the cluster leaves out, such as most of a molecule's binding by dispersion, stays the hybrid's. As a test of the cut, the change from r²SCAN+rVV10 to HSE06-D3(BJ) in the reaction energy differs by 0.18 eV between cluster and slab, or 7% of that value.", "zero_point_terms": "They are harmonic, from the vibrations of 10 atoms at and around the reacting bonds, with all the others held.", "warnings": "The optimiser's points go through the program's interface for dynamics, which can warn of a trajectory's energy whenever the search jumps to an unrelated structure. A real change of electronic state at a given structure shows against its single point, and is then listed as a doubt."}, "known_errors": ["For five abstractions of H from silanes and germane by H or Br atoms in the gas, whose measured activation energies are 0.03 to 0.22 eV, r²SCAN+rVV10 and HSE06-D3(BJ) gave no barrier, and CCSD(T) on r²SCAN+rVV10's paths was 67% too low, so all missed our mark. The highest step of one atom's removal didn't predict the measured activation energies of eight whole etches of Si and SiO₂, and missed our mark. Three of those, all by halogens or their atoms, had a stage for which no path to a stable product was found, and the other five were off by 0.8 eV on average (about 80%).", "In a random 44 steps with a whole barrier, a harder search from another seed moved that by a mean 0.04 eV (3%), and lowered no highest saddle by over 0.05 eV, but in two it found only a barrier 0.3 or 0.5 eV (5 or 48%) higher. Of eight with a partial or stray path, it lowered one by 1.05 eV (75% of those barriers' mean). Of 11 with no barrier, it gave a saddle in one. ", "Energies are electronic ones, extrapolated to no smearing, with no zero-point, thermal or entropy terms and no spin–orbit coupling. They hold for this slab and coverage, and the slab's size wasn't varied for this case.", "A surface that earlier steps prepared may not be in its lowest form. ", "The earlier steps leave the group in a pit, where its neighbours' new atoms can press on it, and its leaving relieves that strain. "], "doubts": ["Semilocal DFT spreads an unpaired electron too widely, which usually lowers a radical's barriers, and can remove them.", "Some of these results are doubtful; see the notes after them."], "reacting_bonds": {"mechanism_searched": "The radical binds to the reacting Ge atom, and the bond parts. An attack on the bond's other atom is another step.", "site_and_mechanism": "directly", "bonds_to_form": ["Ge49–F85"], "bonds_to_break": ["Ge49–Si41"]}, "outcome": "No barrier was found along this path. DFT followed it to the reacted state. It starts 0.12 eV below the reactants apart, with the gas's nearest atom 2.8 Å from one of the surface's. The etchant was led in along one line, and was let go 2.1 Å from the atom at which it was aimed. From any point to a later one the energy rose by no more than 0.01 eV. The step's largest rise is from the path's end to the products apart. A free etchant may well be drawn to another atom first.", "values": [{"quantity": "barrier from the path's start to its end", "definition": "No saddle was found, in r²SCAN+rVV10. The other methods didn't test that.", "eV": {"r²SCAN+rVV10": 0.0}}, {"quantity": "largest rise", "definition": "Each method's own largest rise from one state to a later one, between the reactants and the products, among the states that it calculated. In r²SCAN+rVV10 it's from the path's end to the products apart.", "eV": {"r²SCAN+rVV10": 0.6, "CCSD(T) on a cluster": 0.44, "HSE06-D3(BJ)": 0.48, "rev-vdW-DF2": 0.42, "RPBE": 0.0, "ωB97M-V on a cluster": 0.45}, "agreement": "The slab's 3 methods with dispersion span 0.18 eV, or 30% of r²SCAN+rVV10's value.", "zero_point_term_to_add_eV": {"r²SCAN+rVV10": -0.02}}, {"quantity": "reaction energy", "definition": "The energy of the products apart less that of the reactants apart. It's negative where the step releases energy. The surface after was relaxed from this path's end, and may not be in its lowest form.", "eV": {"r²SCAN+rVV10": -2.71, "CCSD(T) on a cluster": -2.9, "HSE06-D3(BJ)": -2.72, "rev-vdW-DF2": -2.98, "RPBE": -3.72, "ωB97M-V on a cluster": -2.75}, "agreement": "The slab's 3 methods with dispersion agree on the sign, and span 0.27 eV, or 10% of r²SCAN+rVV10's value. RPBE, without dispersion, has the same sign as r²SCAN+rVV10.", "zero_point_term_to_add_eV": {"r²SCAN+rVV10": 0.04}}, {"quantity": "reaction energy before anything leaves", "definition": "The energy of the path's end less that of the reactants apart.", "eV": {"r²SCAN+rVV10": -3.31, "CCSD(T) on a cluster": -3.33, "HSE06-D3(BJ)": -3.19, "rev-vdW-DF2": -3.4, "RPBE": -3.42, "ωB97M-V on a cluster": -3.2}, "agreement": "The slab's 3 methods with dispersion agree on the sign, and span 0.21 eV, or 6% of r²SCAN+rVV10's value. RPBE, without dispersion, has the same sign as r²SCAN+rVV10.", "zero_point_term_to_add_eV": {"r²SCAN+rVV10": 0.06}}, {"quantity": "desorption energy of what leaves", "definition": "The energy of the products apart less that of the path's end. It includes the surface's relaxation afterwards, and no barrier to it was searched for.", "eV": {"r²SCAN+rVV10": 0.6, "CCSD(T) on a cluster": 0.44, "HSE06-D3(BJ)": 0.48, "rev-vdW-DF2": 0.42, "RPBE": -0.31, "ωB97M-V on a cluster": 0.45}, "agreement": "The slab's 3 methods with dispersion agree on the sign, and span 0.18 eV, or 30% of r²SCAN+rVV10's value. RPBE, without dispersion, has the opposite sign to r²SCAN+rVV10.", "zero_point_term_to_add_eV": {"r²SCAN+rVV10": -0.02}}], "notes": ["A separate search over sites and conformers found no product of this equation alone that lies more than 0.05 eV below this path's."], "states": {"about": "All of these are r²SCAN+rVV10's, unless a key names another method. An atom's number is its place in the cell, and a bonded neighbour is any atom within about 1.3 times the sum of the covalent radii, which at a saddle can be a mere contact. Energies count from the surface before the step, with any arriving gas far away. Bader's charges are left out where their basins were doubtful, and on a slab with covalent bonds between like atoms, where their signs can mislead. Löwdin's are on another scale, and are too positive by the electrons that their orbitals miss, as their mean shows. Atoms' moments are Hirshfeld's. A slab's gap and edges are those of the whole thin slab at its k-points, surface states and underside included, so they aren't the material's own. Those points omit Γ, so they can overstate even the slab's gap, and serve only to compare states. Where a molecule has no bound empty level, its LUMO is a state of its box. The dipole is the whole cell's, and is positive where its positive end is on top.", "in_order": [{"state": "the surface before the step", "is": "a minimum", "lengths_Å": {"Ge49–Si41": 2.38}, "bonded_neighbours_Å": {"Si41": "Si50 2.35, Si34 2.36, Si37 2.36, Ge49 2.38", "Ge49": "F81 1.70, F73 1.74, F83 1.75, Si41 2.38"}, "loewdin_charges_e": {"Si41": -0.04, "Ge49": 1.48, "mean of all atoms": 0.04}, "gap_eV": {"r²SCAN+rVV10": 1.61, "HSE06-D3(BJ)": 2.08}, "band_edges_from_the_vacuum_eV": {"r²SCAN+rVV10": {"highest_filled": -7.07, "lowest_empty": -5.46}, "HSE06-D3(BJ)": {"highest_filled": -7.46, "lowest_empty": -5.39}}, "dipole_e_Å": -1.22}, {"state": "the arriving gas", "is": "an atom of F", "bonded_neighbours_Å": {"F85": "none"}, "loewdin_charges_e": {"F85": 0.0, "mean of all atoms": 0.0}, "moments_muB": {"molecule": 1.0, "F85": 1.0}}, {"state": "the path's start", "is": "no minimum, but the outer end of the line along which the etchant was led", "energy_eV": -0.12, "lengths_Å": {"Ge49–F85": 3.68, "Ge49–Si41": 2.38}}, {"state": "the path's end", "is": "a minimum", "energy_eV": -3.31, "lengths_Å": {"Ge49–F85": 1.68, "Ge49–Si41": 4.56}, "bonded_neighbours_Å": {"Si41": "Si37 2.32, Si50 2.32, Si34 2.34", "Ge49": "F85 1.68, F81 1.69, F73 1.70, F83 1.70", "F85": "Ge49 1.68"}, "loewdin_charges_e": {"Si41": 0.04, "Ge49": 1.99, "F85": -0.43, "mean of all atoms": 0.04}, "moments_muB": {"cell": 1.0, "Si41": 0.52}, "gap_eV": {"r²SCAN+rVV10": 0.9, "HSE06-D3(BJ)": 1.25}, "dipole_e_Å": -0.93}, {"state": "the surface after the step", "is": "a minimum", "bonded_neighbours_Å": {"Si41": "Si37 2.32, Si50 2.32, Si34 2.34"}, "loewdin_charges_e": {"Si41": 0.04, "mean of all atoms": 0.05}, "moments_muB": {"cell": 1.0, "Si41": 0.53}, "gap_eV": {"r²SCAN+rVV10": 0.93, "HSE06-D3(BJ)": 1.27}, "band_edges_from_the_vacuum_eV": {"r²SCAN+rVV10": {"highest_filled": -6.42, "lowest_empty": -5.49}, "HSE06-D3(BJ)": {"highest_filled": -6.69, "lowest_empty": -5.42}}, "dipole_e_Å": -0.97}, {"state": "the leaving gas", "is": "a molecule of GeF₄", "lengths_Å": {"Ge49–F85": 1.69}, "bonded_neighbours_Å": {"Ge49": "F83 1.69, F73 1.69, F81 1.69, F85 1.69", "F85": "Ge49 1.69"}, "loewdin_charges_e": {"Ge49": 2.04, "F85": -0.45, "mean of all atoms": 0.05}, "homo_lumo_gap_eV": {"r²SCAN+rVV10": 8.29, "HSE06-D3(BJ)": 9.84}}]}, "structures": {"about": "Positions in Å of the reacting groups and the atoms that hold them, with the vacuum along +z. The minima and saddles are r²SCAN+rVV10's. The slab is periodic in its plane, so two bonded atoms may be printed a cell apart.", "the path's start": "Si34 2.73 8.24 12.43; Si37 5.36 5.37 12.34; Si41 4.23 6.94 13.70; Ge49 2.85 6.68 15.62; Si50 6.06 7.75 14.93; F73 2.71 8.35 16.08; F81 3.23 5.83 17.04; F83 1.16 6.36 15.33; F85 2.29 7.40 19.19", "the path's end": "Si34 2.72 8.17 12.45; Si37 5.41 5.42 12.28; Si41 4.21 6.85 13.66; Ge49 1.38 6.03 17.14; Si50 5.95 7.67 14.97; F73 2.35 7.15 16.33; F81 2.29 4.66 17.52; F83 0.10 5.54 16.13; F85 0.78 6.68 18.57"}, "notes_on_the_results": {"doubts": ["The program warned of the electronic state or energy of the path's end (changed spin)."]}, "run_times": ["r²SCAN+rVV10 relaxation, with the learned potential PET-MAD choosing the steps, 17 runs (80 to 85 atoms): 28 to 2,008 s each on 16 vCPUs (AMD EPYC, Intel Xeon).", "r²SCAN+rVV10 single point, with a search for lower electronic states, 21 runs (80 to 85 atoms): 47 to 978 s each on 16 vCPUs (AMD EPYC, Intel Xeon).", "search for the lowest product with the learned potential PET-MAD and D3(BJ), 4 runs (82 to 85 atoms): 97 to 406 s each on 16 vCPUs (AMD EPYC).", "r²SCAN+rVV10 relaxation of a molecule in the DFT code, with the learned potential PET-MAD choosing the steps, 5 runs (1 to 5 atoms): 16 to 54 s each on 8 vCPUs (AMD EPYC, Intel Xeon).", "r²SCAN+rVV10 single point of a molecule in the DFT code, with a search for lower electronic states, 5 runs (1 to 5 atoms): 15 to 64 s each on 8 vCPUs (AMD EPYC, Intel Xeon).", "relaxations with the learned potential PET-MAD and D3(BJ) (84 atoms): 204 s on 8 vCPUs (AMD EPYC).", "search for the step's paths with the learned potential PET-MAD and D3(BJ), 2 runs (85 atoms): 1,020 to 1,553 s each on 16 vCPUs (AMD EPYC).", "starts for a second search with the learned potential PET-MAD and D3(BJ), 2 runs (85 atoms): 225 to 285 s each on 8 vCPUs (AMD EPYC).", "searches for saddles and their ends with a learned potential, and not DFT, 2 runs (85 atoms): 28 to 71 s each on one shared H100.", "r²SCAN+rVV10 search for saddles and their ends in the DFT code, with the learned potential PET-MAD choosing the steps, 2 runs (85 atoms): 1,428 to 4,529 s each on 16 vCPUs (AMD EPYC).", "first guesses at the step's saddles with the learned potential PET-MAD and D3(BJ) (85 atoms): 197 s on 16 vCPUs (Intel Xeon).", "relaxations with a learned potential, and not DFT (80 atoms): 10 s on one shared H100.", "checks of the proposed structures with the learned potential PET-MAD and D3(BJ) (85 atoms): 33 s on 8 vCPUs (AMD EPYC).", "rev-vdW-DF2 single point of a molecule in the DFT code, with a search for lower electronic states, 2 runs (1 to 5 atoms): 17 to 19 s each on 8 vCPUs (AMD EPYC, Intel Xeon).", "RPBE single point of a molecule in the DFT code, with a search for lower electronic states, 2 runs (1 to 5 atoms): 8 to 11 s each on 8 vCPUs (AMD EPYC).", "HSE06-D3(BJ) single point of a molecule in the DFT code, with a search for lower electronic states, 2 runs (1 to 5 atoms): 10 to 15 s each on 8 vCPUs (AMD EPYC).", "rev-vdW-DF2 single point, with a search for lower electronic states, 4 runs (80 to 85 atoms): 51 to 117 s each on 16 vCPUs (AMD EPYC).", "RPBE single point, with a search for lower electronic states, 4 runs (80 to 85 atoms): 50 to 127 s each on 16 vCPUs (Intel Xeon).", "HSE06-D3(BJ) single point, with a search for lower electronic states (84 atoms): 19 s on one H100.", "HSE06-D3(BJ) single point, with a search for lower electronic states, 3 runs (80 to 85 atoms): 14 to 19 s each on one H200.", "r²SCAN+rVV10 force constants by finite differences in the DFT code, 7 runs (80 to 85 atoms): 597 to 2,403 s each on 16 vCPUs (AMD EPYC 9755, Intel Xeon 6975P-C).", "r²SCAN+rVV10 force constants by finite differences in the DFT code, 2 runs (1 to 5 atoms): 24 to 125 s each on 8 vCPUs (AMD EPYC, Intel Xeon).", "single points of a molecule or a capped cluster in HSE06-D3(BJ), ωB97M-V, r²SCAN+rVV10, in a triple-zeta basis, in the DFT code, 7 runs (1 to 29 atoms): 3 to 166 s each on 8 vCPUs (AMD EPYC, Intel Xeon).", "search for open lines to the bond with the learned potential PET-MAD and D3(BJ) (85 atoms): 483 s on 16 vCPUs (AMD EPYC).", "r²SCAN+rVV10 search for a direct attack in the DFT code, with the learned potential PET-MAD choosing the steps, 5 runs (85 atoms): 2,468 to 4,758 s each on 16 vCPUs (AMD EPYC, Intel Xeon).", "rev-vdW-DF2 single points on 2 structures in the DFT code, with a search for lower electronic states (85 atoms): 290 s on 16 vCPUs (Intel Xeon).", "RPBE single points on 2 structures in the DFT code, with a search for lower electronic states (85 atoms): 301 s on 16 vCPUs (Intel Xeon).", "HSE06-D3(BJ) single points on 2 structures in the DFT code, with a search for lower electronic states (85 atoms): 790 s on 16 vCPUs (Intel Xeon).", "CCSD(T) of a molecule or a capped cluster in a triple-zeta basis, with MP2 in a quadruple-zeta one, in the DFT code (17 atoms): 91 s on 16 vCPUs (AMD EPYC).", "CCSD(T) of a molecule or a capped cluster in a triple-zeta basis, with MP2 in a quadruple-zeta one, in the DFT code, 3 runs (1 to 13 atoms): 5 to 581 s each on 8 vCPUs (AMD EPYC, Intel Xeon).", "CCSD(T) of a molecule or a capped cluster in a triple-zeta basis, with MP2 in a quadruple-zeta one, in the DFT code (18 atoms): 176 s on 32 vCPUs (AMD EPYC)."]}